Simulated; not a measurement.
{"formula": "C6H8Ag2N4O6S", "space_group": "P-1", "property": "surface energy and band edges", "of": {"face": "(1 1 -1)", "termination": "H (out of HO2), with CNO at 0.78 Å, 2 H at 0.96 Å, 2 O (out of HO2) at 1.12 Å and AgH at 1.40 Å beneath it as cut"}, "method": {"name": "r²SCAN+rVV10 on a slab, with HSE06 for the band edges that are marked so", "program": "dft", "known_error": "In our tests on ten faces, ionisation energies were on average 0.4 eV off in HSE06 and 0.8 in r²SCAN, and up to 1.1 and 1.7 too low (MgO), and seven faces' affinities 0.3 and 0.4 eV off on average, and up to 0.9 and 1.2; the surface energy is untested."}, "notes": ["The band edges are the crystal's own, and leave out the face's states in the gap.", "Layers, chains or molecules can stay where the learned potential left them, with forces under the limit, so the outer atoms' moves are unsure.", "The cut isn't flat, but goes round some atoms.", "The slab is bare and stoichiometric. A learned potential (PET-OMat) chose its cut and starting positions, from which r²SCAN+rVV10 relaxed it, with its middle held. A reconstruction may have been missed.", "The remaining notes are on the crystal's structure and ground state.", "r²SCAN+rVV10 puts Cu's and Ag's filled d levels too high, so such a compound's gap is typically 0.6 to 1.1 eV too narrow, and can close."], "caution": "Some of these results are doubtful; see the notes after them.", "structure": {"cell": {"a": 8.092, "b": 8.686, "c": 8.888, "alpha": 87.03, "beta": 74.15, "gamma": 66.77}, "sites": [["Ag", "2i", 0.0693, 0.205, 0.4467], ["Ag", "2i", 0.2628, 0.4594, 0.3817], ["C", "2i", 0.1247, 0.1968, 0.792], ["C", "2i", 0.1408, 0.1877, 0.0696], ["C", "2i", 0.1647, 0.2518, 0.9192], ["C", "2i", 0.2239, 0.3837, 0.8973], ["C", "2i", 0.2399, 0.4529, 0.7496], ["C", "2i", 0.2583, 0.4423, 0.026], ["O", "2i", 0.1174, 0.9404, 0.3293], ["O", "2i", 0.235, 0.8119, 0.9276], ["O", "2i", 0.2798, 0.7041, 0.4673], ["O", "2i", 0.3804, 0.699, 0.1833], ["O", "2i", 0.4315, 0.8855, 0.3454], ["O", "2i", 0.4783, 0.8416, 0.6512], ["N", "2i", 0.1375, 0.2697, 0.6588], ["N", "2i", 0.1682, 0.252, 0.1862], ["N", "2i", 0.1953, 0.3991, 0.6377], ["N", "2i", 0.2279, 0.3809, 0.1636], ["H", "2i", 0.0758, 0.0963, 0.8], ["H", "2i", 0.0954, 0.0853, 0.0952], ["H", "2i", 0.298, 0.7873, 0.0105], ["H", "2i", 0.2858, 0.5555, 0.7234], ["H", "2i", 0.306, 0.5436, 1.0168], ["H", "2i", 0.3248, 0.8207, 0.8319], ["H", "2i", 0.4473, 0.8532, 0.5511], ["H", "2i", 0.4764, 0.0704, 0.3426], ["S", "2i", 0.3021, 0.8086, 0.3293]], "relaxed_in": "r²SCAN+rVV10", "starting_structure": "a measured one from the Crystallography Open Database", "slab": {"atoms": 270, "thickness_A": 24.3, "surface_cell": {"a": 9.25, "b": 12.75, "gamma": 74.2}}}, "values": {"surface_energy_J_per_m2": 0.35, "ionisation_energy_eV": 5.99, "electron_affinity_eV": 4.54, "ionisation_energy_hse06_eV": 6.82, "electron_affinity_hse06_eV": 4.19, "gap_at_face_eV": 1.34, "filled_surface_states_above_valence_top_eV": 0.11, "tensile_surface_stress_averaged_over_directions_N_per_m": 0.4, "outer_atoms_move_out_from_slab_middle_A": {"H": 0.07}}, "ground_state": {"method": "r²SCAN+rVV10", "program": "dft", "energy_above_hull_meV_per_atom": 294, "magnetic_order": "none"}, "notes_on_the_results": {"notes": ["Relaxing moves H atoms by up to 1.5 Å, so the values are of a face that has rearranged, and may no longer end as it was cut.", "The cut breaks 3.5 Ag–N (2.27 to 2.31 Å) bonds per nm², besides 1.8 Ag–Ag (3.13 Å) contacts and 3.5 H···O (1.78 to 1.85 Å) hydrogen bonds, for the two new faces together.", "Another cut of this face gives 0.35 J/m².", "The remaining notes are on the crystal's structure and ground state.", "Its volume ends 6% smaller than in the measured structure from which it began. The calculation leaves out thermal and zero-point expansion."]}, "run_times": {"this_property": ["The learned potential PET-OMat, first guess at the structure, which DFT may not use (54 atoms): 35 s on 4 vCPUs (AMD EPYC).", "The learned potential PET-OMat, screening and relaxations of candidate slabs, 6 runs: from 15 s (at most 128 atoms) to 20 min (at most 128 atoms, 8 faces) on 16 vCPUs, summing to 66 min.", "r²SCAN+rVV10 relaxation in a fixed cell, 8 runs (4 k-points, cell with vacuum): from 49 s (162 atoms, 7 steps) to 4.3 min (270 atoms, 9 steps) on 16 vCPUs, summing to 17 min.", "r²SCAN+rVV10 single point, 15 runs: from 11 s (54 atoms, 24 k-points) to 91 s (270 atoms, 4 k-points, cell with vacuum) on 16 vCPUs, summing to 10 min.", "r²SCAN+rVV10 single point with band energies, 6 runs: from 7 s (54 atoms, 18 k-points, bands at 1 k-point) to 2.8 min (162 atoms, 9 k-points, bands at 20 k-points, cell with vacuum) on 16 vCPUs, summing to 11 min.", "HSE06 single point with band energies (54 atoms, 3×3×3 k-mesh, bands at 7 k-points): 62 s on 32 vCPUs (Intel Xeon).", "HSE06 single point, 4 runs (cell with vacuum): from 82 s to 1.7 min (both of those: 162 atoms, 2 k-points) on 16 vCPUs (AMD EPYC), summing to 6.0 min.", "Together these used 30 vCPU-hours.", "These runs were for 4 cuts of its faces together."]}}